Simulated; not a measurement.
{"formula": "Mg3Ni3MnO8", "space_group": "R-3m", "property": "effective masses", "method": {"name": "r²SCAN+U without spin–orbit coupling or phonons, as the bare bands' conductivity masses, averaged over each edge's carriers at 300 K", "program": "The DFT code and BoltzTraP2 26.3.1", "known_error": "We have no test on magnets, whose masses depend strongly on the functional and the U."}, "notes": ["A carrier's mass is the harmonic mean over directions.", "The distance to the next band is the least at one k-point, among the states within 0.1 eV of the edge.", "The moments are held in their order, which a real crystal may have lost at 300 K. Another order, even of nearly the same energy, can halve or double a heavy mass.", "Values are capped at 50 mₑ. A heavier mass is only rough, and the interpolation's noise can make it far too light.", "These masses can depend strongly on the U, and with the same U two codes differed by a quarter in one of our tests. Real carriers in such a crystal may hop as small polarons, which are left out.", "The remaining notes are on the crystal's structure and ground state.", "In our tests on oxides, the gap in r²SCAN with a U missed measured ones by 0.5 eV on average, and was about as often too wide as too narrow.", "r²SCAN+U can choose the wrong magnetic order, or give one to a crystal that really has none."], "structure": {"cell": {"a": 5.91, "c": 14.446}, "sites": [["Mg", "9d", 0.5, 0, 0.5], ["Ni", "9e", 0.5, 0, 0], ["Mn", "3a", 0, 0, 0], ["O", "6c", 0, 0, 0.249], ["O", "18h", 0.1519, 0.8481, 0.0766]], "relaxed_in": "r²SCAN+U (U = 2.4 eV on Ni and 1.7 eV on Mn)", "starting_structure": "a calculated one from the Alexandria database"}, "values": {"electron_mass_mₑ": 2.4, "electron_masses_by_direction_mₑ": {"in the ab plane": 1.8, "along c": 7.5}, "electron_density_of_states_mass_mₑ": 4.7, "effective_density_of_conduction_states_at_300_K_per_cm3": 2.6e+20, "distance_to_the_next_conduction_band_of_its_spin_eV": 0.22, "hole_mass_mₑ": 3.0, "hole_masses_by_direction_mₑ": {"in the ab plane": 2.0, "along c": "over 50"}, "hole_density_of_states_mass_mₑ": 6.4, "effective_density_of_valence_states_at_300_K_per_cm3": 4e+20, "distance_to_the_next_valence_band_of_its_spin_eV": 0.0}, "ground_state": {"method": "r²SCAN+U", "program": "dft", "energy_above_hull_meV_per_atom": 8, "magnetic_order": "antiferromagnetic"}, "notes_on_the_results": {"notes": ["Holes: 2.00 mₑ in the ab plane and 110 along c, with a harmonic mean of 2.97. Their density-of-states mass, with all bands and valleys, is 6.39 mₑ. Two bands of one spin meet at the edge, to within 5 meV.", "The magnetic cell is twice as large as the crystal's primitive cell. That folds the bands, so the next band can be the same one, brought from another wavevector."]}, "run_times": {"this_property": ["r²SCAN+U single point with band energies, 5 runs (30 atoms, 200 k-points, spin-polarised): from 16 s (bands at 28 k-points) to 2.0 min (bands at 320 k-points) on 16 vCPUs (AMD EPYC), summing to 6.2 min.", "BoltzTraP2, band interpolation and Boltzmann transport (30 atoms, 14 bands, 349 irreducible k-points): 8 s on 4 vCPUs (AMD EPYC).", "Together these used 1.7 vCPU-hours."]}}